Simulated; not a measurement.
{"formula": "Cu5Cl7", "space_group": "P-1", "property": "relaxed structure and formation energy", "method": {"name": "r²SCAN", "program": "dft", "known_error": "On oxides and halides in our tests, it missed measured formation enthalpies by 0.07 eV per atom and volumes by 1% on average. Its competing phases and elements may have used any of our builds. Put on one zero, their energies agreed within 0.13 meV per atom in nine of ten, but about one magnetic run in fifty ended in another state."}, "notes": ["DFT took every step of the relaxation. No distortion of lower symmetry was looked for, except any that an order of spins or orbitals brings, so the crystal may be unstable against one.", "The hull is built from a list of measured and predicted phases of these elements, in the same method. Most of those were relaxed by a learned potential and then loosely by DFT, which in a few left the potential's cell as it was.", "In our tests the cohesive energies of 22 transition metals missed by 0.4 eV per atom on average, and a compound carries its elements' errors in proportion.", "The states at the Fermi level are averaged over about 0.1 eV.", "A label such as Cu1 counts that element's sites, in the structure's order.", "The formation energy is relative to fcc Cu and Cl₂ molecules.", "r²SCAN binds monovalent Cu in halides too weakly against divalent Cu and the metal, by 0.3 to 0.5 eV for each Cu atom in our tests against measurement. So it makes the real CuCl, CuBr and CuI unstable, and halides with less Cu too stable.", "Without a U, r²SCAN can turn an insulating oxide or halide with moments into a metal.", "r²SCAN can give a metal moments that are too large, or that the real one lacks, and can choose the wrong order."], "caution": "Some of these results are doubtful; see the notes after them.", "values": {"formation_energy_eV_per_atom": -0.669, "energy_above_hull_meV_per_atom": 31, "cohesive_energy_eV_per_atom": 3.05, "band_gap_eV": 0.0, "states_at_fermi_level_per_eV_per_atom": 0.4, "unenhanced_sommerfeld_coefficient_mJ_per_K2_per_mol_of_atoms": 0.94, "density_g_per_cm3": 3.79, "volume_Å3_per_atom": 20.67, "magnetic_order": "ferromagnetic", "kind_of_order_is_decided_in_this_method": false, "net_moment_μB_per_formula_unit": 2.0, "dimensions_of_bonding": 3, "is_polar": false, "nearest_neighbours_Å": {"Cu–Cl": 2.23}, "neighbours": {"Cu1": "6 Cl (2 at 2.34, 2 at 2.35 and 2 at 3.08 Å)", "Cu2 and Cu3": "4 Cl at 2.23 to 2.38 Å [CuCl₄, with angles of 96 to 140°]", "Cl1": "2 Cu at 2.23 Å (180° apart)", "Cl2": "4 Cu (2 at 2.29, 1 at 2.38 and 1 at 3.08 Å)", "Cl3": "3 Cu (1 at 2.26, 1 at 2.29 and 1 at 2.34 Å)", "Cl4": "3 Cu (1 at 2.31, 1 at 2.34 and 1 at 2.35 Å)"}, "shortest_distances_of_other_pairs_Å": {"Cu–Cu": 3.53}, "lowest_mixture_of_other_formulas": [{"formula": "Cu3Cl4", "space_group": "I-42m", "share_of_atoms": 0.875, "formation_energy_eV_per_atom": -0.693, "structure_is_from": "OQMD"}, {"formula": "CuCl2", "space_group": "C2/m", "share_of_atoms": 0.125, "formation_energy_eV_per_atom": -0.755, "structure_is_from": "the Materials Project"}], "energy_above_that_mixture_meV_per_atom": 31}, "structure": {"cell": {"a": 3.532, "b": 5.86, "c": 12.638, "alpha": 75.11, "beta": 79.39, "gamma": 90.49}, "sites": [["Cu", "1a", 0, 0, 0], ["Cu", "2i", 0.1863, 0.1626, 0.6248], ["Cu", "2i", 0.3753, 0.4125, 0.2198], ["Cl", "1b", 0, 0, 0.5], ["Cl", "2i", 0.1254, 0.8334, 0.7849], ["Cl", "2i", 0.3335, 0.5952, 0.3608], ["Cl", "2i", 0.454, 0.7374, 0.067]], "relaxed_in": "r²SCAN", "before_relaxation": {"source": "a calculated one from the Alexandria database", "space_group": "P-1", "cell": {"a": 3.616, "b": 6.277, "c": 12.609, "alpha": 80.99, "beta": 83.05, "gamma": 89.7}, "sites": [["Cu", "1a", 0, 0, 0], ["Cu", "2i", 0.236, 0.2852, 0.5522], ["Cu", "2i", 0.4249, 0.4496, 0.1656], ["Cl", "1b", 0, 0, 0.5], ["Cl", "2i", 0.0807, 0.7581, 0.8172], ["Cl", "2i", 0.3207, 0.5608, 0.3736], ["Cl", "2i", 0.4624, 0.7907, 0.0844]]}}, "notes_on_the_results": {"notes": ["The crystal's relaxation moved far from the starting structure.", "Through its 6 Cl, Cu1 shares edges with 2 Cu, and corners with 10 Cu (Cu–Cl–Cu 111 to 130°). Through its 4 Cl, Cu2 shares corners with 8 Cu (Cu–Cl–Cu 100 to 180°). Through its 4 Cl, Cu3 shares corners with 10 Cu (Cu–Cl–Cu 101 to 130°).", "Started from a learned potential's guess instead, DFT relaxes the crystal into another form, which isn't clearly lower.", "Another structure of this formula, one from Alexandria in space group P-1 too but with its atoms arranged differently, lies 21 meV per atom above the crystal.", "The magnetic order is undecided, since the lowest states are too close to rank with confidence."]}, "run_times": {"relaxation_and_ground_state": ["The learned potential PET-MAD, first guess at the structure, which DFT may not use (12 atoms): 11 s on 4 vCPUs (AMD EPYC).", "r²SCAN single point, 2 runs (12 atoms, spin-polarised): 39 s (42 k-points) and 45 s (40 k-points) on 4 vCPUs (Intel Xeon).", "r²SCAN single point, 86 runs: from 10 s (12 atoms, 140 k-points, light settings) to 2.3 min (24 atoms, 208 k-points, spin-polarised) on 16 vCPUs (Intel Xeon), summing to 43 min.", "r²SCAN relaxation, 21 runs: from 16 s (12 atoms, 60 k-points, spin-polarised, 6 steps) to 2.0 min (24 atoms, 208 k-points, spin-polarised, 3 steps) on 16 vCPUs (Intel Xeon), summing to 24 min.", "r²SCAN single point with band energies, 2 runs (12 atoms, 416 k-points, spin-polarised): 55 s (bands at 14 k-points) and 2.4 min (bands at 514 k-points) on 16 vCPUs (Intel Xeon).", "Together these used 19 vCPU-hours."]}}